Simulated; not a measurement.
{"formula": "La2Hf2O7", "space_group": "Fd-3m", "property": "the optical frequencies, with the atoms that move in each", "method": {"name": "lattice dynamics at Γ, starting from the crystal as relaxed in optB88-vdW", "program": "VASP 6.6.1", "run_in": "optB88-vdW", "as_run": ["VASP calculated the vibrations at Γ from displacements in optB88-vdW, for the relaxed crystal."], "in_general": "The harmonic frequencies at the zone centre of the primitive cell are calculated in the ground state's own method and magnetic order, for a metal or an insulator. They leave out the longitudinal shift, anharmonicity and the rest of the zone, so they can't show that a crystal is stable. Against 15 or more crystals' measurements, r²SCAN's and HSE06's highest frequency was typically 2 or 3% off, more if soft. Our DFT code gives the force constants, or VASP the forces on displaced atoms, from which our own scripts take them. The scripts impose the crystal's symmetry and the acoustic sum rule, and find the modes."}, "notes": ["VASP calculated the vibrations at Γ from displacements in optB88-vdW, for the relaxed crystal."], "values": {"lowest_optical_vibration_at_Γ_in_cm⁻¹": 54, "highest_vibration_at_Γ_without_the_longitudinal_shift_in_cm⁻¹": 747}, "structure": {"origin_choice": 2, "cell": {"a": 10.8}, "sites": [["La", "16c", 0, 0, 0], ["Hf", "16d", 0.5, 0.5, 0.5], ["O", "8a", 0.125, 0.125, 0.125], ["O", "48f", 0.4195, 0.125, 0.125]], "relaxed_in": "optB88-vdW", "starting_structure": "a calculated one from the Materials Project"}, "notes_on_the_results": {"notes": ["Optical vibrations at Γ in cm⁻¹, each with the element that has the largest share of its kinetic energy: 54 (×3, 97% La), 85 (×3, 49% Hf), 87 (×2, 59% La), 103 (×3, 94% Hf), 131 (×2, 45% O), 133 (×3, 85% La), 164 (×3, 59% Hf), 203 (95% Hf), 232 (×3, 98% O), 239 (×3, 100% O), 257 (86% La), 272 (×3, 98% O), 288 (×3, 56% O), 296 (×3, 100% O), 311 (×2, 100% O), 315 (×2, 50% O), 353 (88% O), 355 (×3, 92% O), 384 (×3, 100% O), 479 (100% O), 493 (×3, 96% O), 503 (×3, 100% O), 562 (×3, 99% O), 576 (×3, 100% O), 747 (×3, 100% O). In a polar crystal these are the transverse frequencies.", "Each element's frequency in cm⁻¹, if one of its atoms moved in every primitive cell, all in step, with the other atoms held, as a root mean square over sites and directions: La 143, Hf 172 and O 422. The root mean square of all the frequencies at Γ, with the three acoustic ones as zero, is 350 cm⁻¹."]}, "run_times": {"this_calculation": ["VASP, optB88-vdW forces in one displaced cell for Γ phonons, 6 runs (22 atoms, 3×3×3 k-mesh): 5.0 to 6.2 min each on 16 vCPUs, summing to 32 min."]}}